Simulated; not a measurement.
{"formula": "Cs4KLiFe2F12", "space_group": "R-3m", "property": "effective masses", "method": {"name": "r²SCAN+U without spin–orbit coupling or phonons, as the bare bands' conductivity masses, averaged over each edge's carriers at 300 K", "program": "The DFT code and BoltzTraP2 26.3.1"}, "notes": ["A carrier's mass is the harmonic mean over directions.", "The distance to the next band is the least at one k-point, among the states within 0.1 eV of the edge.", "The moments are held in their order, which a real crystal may have lost at 300 K. Another order, even of nearly the same energy, can halve or double a heavy mass.", "Values are capped at 50 mₑ. A heavier mass is only rough, and the interpolation's noise can make it far too light.", "These masses can depend strongly on the U, and with the same U two codes differed by a quarter in one of our tests. Real carriers in such a crystal may hop as small polarons, which are left out.", "Coordinates of k are in the reciprocal axes of the conventional cell.", "The remaining notes are on the crystal's structure and ground state.", "In our tests on five chlorides and bromides, the gap in r²SCAN with a U was up to 1.5 eV too narrow. We have tested no fluoride, whose gap may be several eV too narrow.", "r²SCAN+U can choose the wrong magnetic order, or give one to a crystal that really has none."], "caution": "Some of these results are doubtful; see the notes after them.", "values": {"electron_mass_mₑ": "over 50", "electron_masses_by_direction_mₑ": {"in the ab plane": "over 50", "along c": "over 50"}, "electron_density_of_states_mass_mₑ": 47, "effective_density_of_conduction_states_at_300_K_per_cm3": 8.2e+21, "conduction_bottom_at": "zone-boundary point k = (0, 0.5, 1)", "distance_to_the_next_conduction_band_of_its_spin_eV": 0.0, "hole_mass_mₑ": "over 50", "hole_masses_by_direction_mₑ": {"in the ab plane": "over 50", "along c": "over 50"}, "hole_density_of_states_mass_mₑ": 39, "effective_density_of_valence_states_at_300_K_per_cm3": 6.2e+21, "valence_top_at": "zone-boundary point k = (0.5, 0, 0.5)", "distance_to_the_next_valence_band_of_its_spin_eV": 0.0}, "structure": {"cell": {"a": 6.344, "c": 30.877}, "sites": [["Cs", "6c", 0, 0, 0.1333], ["Cs", "6c", 0, 0, 0.2855], ["K", "3a", 0, 0, 0], ["Li", "3b", 0, 0, 0.5], ["Fe", "6c", 0, 0, 0.4159], ["F", "18h", 0.1384, 0.8616, 0.4565], ["F", "18h", 0.1457, 0.8543, 0.6184]], "relaxed_in": "r²SCAN+U (U = 2.5 eV on Fe)", "starting_structure": "a calculated one from the Materials Project"}, "ground_state": {"method": "r²SCAN+U", "program": "dft", "energy_above_hull_meV_per_atom": 0, "magnetic_order": "antiferromagnetic", "kind_of_order_is_decided_in_this_method": false}, "notes_on_the_results": {"notes": ["The conduction band comes within 0.02 eV of its bottom at the zone-boundary point k = (0.5, 0, 0.5) too.", "Electrons, whose edge lies at the zone-boundary point k = (0, 0.5, 1): 150 mₑ in the ab plane and over 100000 along c, with a harmonic mean of 220. Their band comes within 0.02 eV of that edge at the zone-boundary point k = (0.5, 0, 0.5), where the gap counts as direct. Their density-of-states mass, with all bands and valleys, is 47.3 mₑ. At the edge's own wavevector, the next band of its spin lies 0.03 eV higher. Among the states within 0.1 eV of the edge, that vertical distance falls to zero.", "Holes, whose edge lies at the zone-boundary point k = (0.5, 0, 0.5): 120 mₑ in the ab plane and 6400 along c, with a harmonic mean of 180. Their density-of-states mass, with all bands and valleys, is 39.2 mₑ. At the edge's own wavevector, the next band of its spin lies 0.05 eV lower. Among the states within 0.1 eV of the edge, that vertical distance falls to zero.", "A check of the slopes at some points suggests that the interpolation makes the electrons about 10% too heavy.", "The remaining notes are on the crystal's structure and ground state.", "The magnetic order is undecided, since the lowest states are too close to rank with confidence.", "The gap depends on the order: in r²SCAN+U and on the same k-points, another state, with a net moment of 10.0 μB per formula unit, has a gap that is 0.08 eV narrower."], "on_the_method": {"known_error": "We have no test on magnets or on bands as narrow as its electrons' and holes', whose masses depend strongly on the functional and the U, and whose real carriers often hop as small polarons."}}, "run_times": {"this_property": ["r²SCAN+U single point with band energies, 4 runs (20 atoms, 108 k-points, spin-polarised): from 21 s (bands at 28 k-points) to 2.2 min (bands at 320 k-points) on 16 vCPUs (AMD EPYC), summing to 5.2 min.", "BoltzTraP2, band interpolation and Boltzmann transport (20 atoms, 10 bands, 28 irreducible k-points): 4 s on 4 vCPUs (Intel Xeon).", "Together these used 83 vCPU-minutes."]}}